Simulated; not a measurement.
{"formula": "TiBe12", "space_group": "I4/mmm", "property": "relaxed structure and ground state", "method": {"name": "BEEF-vdW", "program": "VASP 6.6.1", "in_general": "The crystal is relaxed with density functional theory in VASP, a plane-wave PAW code, using BEEF-vdW, a nonlocal van der Waals functional that was trained on molecules, solids and surfaces, with spin. DFT starts from a learned potential's guess (PET-MAD or PET-OMat) where that lies near the starting structure, and from the starting structure too where the guess goes far. A few collinear magnetic orders are tried wherever a moment survives, and the relaxation keeps the starting symmetry unless such an order lowers it. All this is at 0 K, for perfectly ordered crystals, without zero-point energy, spin–orbit coupling or a Hubbard U. VASP gives the energies, forces and stresses, and our own optimiser moves the atoms and the cell, with the stress corrected for the finite cutoff."}, "values": {"volume_Å3_per_atom": 8.56, "density_g_per_cm3": 2.33, "formation_energy_eV_per_atom": -0.144, "band_gap_eV": 0.0, "magnetic_order": "none"}, "structure": {"cell": {"a": 7.317, "c": 4.158}, "sites": [["Ti", "2a", 0, 0, 0], ["Be", "8f", 0.25, 0.25, 0.25], ["Be", "8i", 0.3517, 0, 0], ["Be", "8j", 0.2823, 0.5, 0]], "relaxed_in": "BEEF-vdW", "starting_structure": "a calculated one from the Materials Project", "before_relaxation": {"space_group": "I4/mmm", "cell": {"a": 7.325, "c": 4.164}, "sites": [["Ti", "2a", 0, 0, 0], ["Be", "8f", 0.25, 0.25, 0.25], ["Be", "8i", 0.3508, 0, 0], ["Be", "8j", 0.2829, 0.5, 0]]}}, "notes_on_the_results": {"notes": ["Relaxed TiBe₁₂: space group I4/mmm, 13 atoms in the primitive cell, 8.56 Å³ per atom, 2.33 g/cm³", "Neighbours: Ti has 20 Be (4 at 2.57, 8 at 2.62 and 8 at 2.79 Å). Be1 has 10 Be (2 at 2.08, 4 at 2.12 and 4 at 2.23 Å) and 2 Ti at 2.79 Å [icosahedron]. Be2 has 13 Be at 2.17 to 2.58 Å and 1 Ti at 2.57 Å. Be3 has 10 Be at 2.12 to 2.33 Å and 2 Ti at 2.62 Å [distorted icosahedron].", "Formation energy: −0.144 eV per atom, from hcp Ti (space group P6_3/mmc) and hcp Be (space group P6_3/mmc).", "Magnetism: no moments survive from a start with parallel spins.", "Band gap (BEEF-vdW): none, so it is a metal. The density of states at the Fermi level, averaged over about 0.1 eV, is 0.24 per eV per atom."]}, "run_times": {"this_calculation": ["VASP, BEEF-vdW single point, 2 runs (13 atoms): 41 s (45 k-points, spin-polarised, light settings) and 63 s (384 k-points) on 16 vCPUs (AMD EPYC).", "The learned potential PET-OMat, finite-difference Hessian to precondition DFT's relaxation, 2 runs (13 atoms): 8 to 9 s each on 4 vCPUs (AMD EPYC).", "VASP, BEEF-vdW relaxation, 2 runs (13 atoms, 4 steps): 2.9 min (384 k-points) and 2.9 min (160 k-points) on 16 vCPUs (AMD EPYC).", "VASP, BEEF-vdW single point with band energies (13 atoms, 384 k-points, bands at 129 k-points): 2.5 min on 16 vCPUs (AMD EPYC).", "Together these used 2.7 vCPU-hours."]}}